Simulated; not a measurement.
{"what": "The passage of one Mo atom through monolayer 1H-MoTe₂ with one Mo vacancy.", "series": ["Metals through monolayer 1H-MoTe₂ with one Mo vacancy (the metal changes)", "Mo through openings in monolayer 1H-MoTe₂ (the opening changes)", "Mo through sheets with one metal vacancy (the sheet changes)"], "method": "Plane-wave PAW DFT in our DFT code, with a smooth cutoff about 450 eV, Gaussian smearing of 0.01 eV, a dipole correction and a search for lower electronic states at each minimum and top. Structures, and every value that names no other method, are from r²SCAN+rVV10 on Γ alone, at its own lattice constant. The values of HSE06+rVV10, rev-vdW-DF2, RPBE are single points at those structures, and not their own minima or saddles. HSE06's rVV10 has our DFT code's own fitted damping. RPBE has no dispersion. Each value under energies includes the change that r²SCAN+rVV10 gave on a Γ-centred 3×3 k-mesh. The periodic cell is neutral, with one guest, and the sheet free-standing, with no substrate, metal film or field. Energies are static, with no zero-point or thermal terms, and with collinear spin and no spin–orbit coupling.", "search": "The learned potential PET-MAD-S 1.6 proposed the structures: it dropped the atom on up to ten spots of each face (or of one, where they're alike) and put it at 16 random places in the sheet, all within 2.6 Å of the defect's middle, and relaxed 1 way through, of which 1 had its minima relaxed in DFT. The minima and tops given here were then relaxed in r²SCAN+rVV10, with every atom free and the cell fixed, the tops by a climbing elastic band. The atom was also dropped into the widest channel, and straight over the potential's best landing, in r²SCAN+rVV10 itself. The path is the lowest over all those hops, which may be joined through copies by symmetry. Hops that looked far lower than the highest weren't climbed. No path was tried on which the atom stays behind in place of one of the sheet's, so a lower route may exist.", "lab_check": "The barriers are unchecked, as we found no measured one for a metal's passage through a known opening. Against related measurements, mostly on supported sheets or bulk crystals, r²SCAN+rVV10 missed two of our marks. Taking a top under the free atom's energy plus 0.3 eV as passable, it gave 4 of 5 reported outcomes (3 of them inferred with DFT's help), but not the only one that was blocked, Au at bilayer silica. For K on graphene it gave a binding 46% (0.46 eV) stronger, and a height just over 7% lower, than those on graphite, against marks of 25% and 7%. It met our marks on 6 bond lengths in graphene's holes (1.2% off on average; 4 are EXAFS fits of N-doped carbon powders) and on adatoms' sites and magnetism (5 of 6 right, but not Co's site).", "known_errors": "The search can miss a lower path or minimum. A second one, with other random starts and twice the effort, moved 5 of 58 random cases' barriers by over 0.1 eV: one down by 0.4 eV (53%), and four up by 8 to 14%. Another learned potential led DFT to a barrier over 0.1 eV lower in 2 of 27 (by 4 to 5%), and to such a deeper minimum in 1 of 28 (by 7% of its binding). Cells about twice as large moved 10 barriers by 0.05 eV on average (1.5% of their mean, but 45% of the smallest), and their binding energies by up to 7%, though the cases that depend most on the k-mesh weren't among them. In 4 cases VASP, on the same structures, differed by up to 0.02 eV in the barrier (at most 8%) and up to 0.13 eV in the binding energy (29% of that one).", "definitions": "A minimum counts if the guest has pulled none of the sheet's atoms from its place and lies within 3.4 Å of the defect's axis, or else only where no other was found. A landing is the lowest such one that an atom dropped from that side relaxed into, which can lie within the sheet, or at which the proposed paths stopped at over 2.3 Å from the middle on that side, if the way from there has the same top. A barrier is the path's top over that landing, so it leaves out the energy to get away again afterwards. The binding energy is the free atom's and the empty sheet's, less that of the deepest minimum that counts, which needn't lie on the path. A height is over the sheet's middle plane, as that lies about the atom. The solid metal is bcc Mo.", "empty_sheet": {"cell": "Te42Mo20", "unstrained_lattice_constant_A": 3.54, "faces_are_alike": true, "widest_straight_channel_radius_to_the_nuclei_A": 2.06, "cell_moment_muB": {"r²SCAN+rVV10": 4.0, "HSE06+rVV10": 4.0, "rev-vdW-DF2": 4.0, "RPBE": 4.0}, "highest_filled_and_lowest_empty_level_from_the_upper_vacuum_eV": {"r²SCAN+rVV10": [-4.87, -4.43], "HSE06+rVV10": [-5.09, -4.28]}, "about": "This is the lowest form that was found from starts near the plain cut. One whose atoms have hopped to other sites could be lower.", "largest_move_as_the_opening_relaxed_A": 0.32}, "free_atom_moment_muB": {"r²SCAN+rVV10": 6.0, "HSE06+rVV10": 6.0, "rev-vdW-DF2": 6.0, "RPBE": 6.0}, "outcome": "A trap lies on the path, out of which the atom has to climb about 6.9 eV in r²SCAN+rVV10, more than the barrier from above. In r²SCAN+rVV10 the opening holds the atom 8.8 eV more tightly than the perfect sheet does, so getting away costs more than passing.", "energies": {"barrier_from_above_eV": {"r²SCAN+rVV10": 0.25, "HSE06+rVV10": 0.13, "rev-vdW-DF2": 0.36, "RPBE": 0.36}, "binding_energy_eV": {"r²SCAN+rVV10": 9.87, "HSE06+rVV10": 10.08, "rev-vdW-DF2": 10.58, "RPBE": 9.42}, "top_over_the_free_atom_eV": {"r²SCAN+rVV10": -2.88, "HSE06+rVV10": -3.1, "rev-vdW-DF2": -3.19, "RPBE": -2.35}, "top_over_the_deepest_minimum_eV": {"r²SCAN+rVV10": 6.99, "HSE06+rVV10": 6.97, "rev-vdW-DF2": 7.39, "RPBE": 7.07}, "deepest_minimum_over_the_solid_metal_eV": {"r²SCAN+rVV10": -3.88}, "top_over_the_solid_metal_eV": {"r²SCAN+rVV10": 3.11}, "deepest_minimum_over_an_adatom_on_the_perfect_sheet_eV": {"r²SCAN+rVV10": -8.83, "HSE06+rVV10": -8.91, "rev-vdW-DF2": -9.4, "RPBE": -8.84}, "top_over_an_adatom_on_the_perfect_sheet_eV": {"r²SCAN+rVV10": -1.84, "HSE06+rVV10": -1.93, "rev-vdW-DF2": -2.01, "RPBE": -1.77}}, "agreement": {"barrier_from_above": "The 4 functionals span 0.23 eV (92% of r²SCAN+rVV10's value), and agree on the sign.", "binding_energy": "The 4 functionals span 1.16 eV (12% of r²SCAN+rVV10's value), and agree on the sign.", "top_over_the_free_atom": "The 4 functionals span 0.84 eV (29% of r²SCAN+rVV10's value), and agree on the sign."}, "landing_from_above": {"height_A": 2.84, "nearest_neighbours_A": {"Te": [2.57, 2.57, 2.57]}, "guest_hirshfeld_moment_muB": 2.65, "guest_bader_charge_e": 0.65, "largest_move_of_a_sheet_atom_A": 0.6, "cell_moment_muB": {"r²SCAN+rVV10": 2.0, "HSE06+rVV10": 2.0, "rev-vdW-DF2": 2.0, "RPBE": 2.0}, "highest_filled_and_lowest_empty_level_from_the_upper_vacuum_eV": {"r²SCAN+rVV10": [-4.61, -4.18], "HSE06+rVV10": [-4.91, -4.06]}}, "deepest_minimum": {"height_A": -0.0, "nearest_neighbours_A": {"Te": [2.72, 2.72, 2.72, 2.72, 2.72, 2.72]}, "guest_hirshfeld_moment_muB": 0.0, "guest_bader_charge_e": 0.69, "largest_move_of_a_sheet_atom_A": 0.32, "cell_moment_muB": {"r²SCAN+rVV10": 0.0, "HSE06+rVV10": 0.0, "rev-vdW-DF2": 0.0, "RPBE": 0.0}, "highest_filled_and_lowest_empty_level_from_the_upper_vacuum_eV": {"r²SCAN+rVV10": [-5.07, -3.9], "HSE06+rVV10": [-5.31, -3.77]}}, "top_of_the_path": {"height_A": 2.13, "nearest_neighbours_A": {"Te": [2.58, 2.58, 2.58]}, "guest_hirshfeld_moment_muB": 2.85, "guest_bader_charge_e": 0.67, "largest_move_of_a_sheet_atom_A": 0.82, "cell_moment_muB": {"r²SCAN+rVV10": 2.0, "HSE06+rVV10": 2.0, "rev-vdW-DF2": 2.0, "RPBE": 2.0}, "highest_filled_and_lowest_empty_level_from_the_upper_vacuum_eV": {"r²SCAN+rVV10": [-4.72, -4.27], "HSE06+rVV10": [-5.03, -4.23]}, "energy_of_bending_the_sheet_alone_eV": 1.32}, "path": {"about": "From above to below, in r²SCAN+rVV10, without the finer mesh. Energies count from the landing from above, and the images' include the smearing's entropy.", "steps": [{"minimum_eV": 0.0, "height_A": 2.84, "nearest_neighbours_A": {"Te": [2.57, 2.57, 2.57]}}, {"hop": "climbed", "top_eV": 0.26, "images_height_A": [2.84, 2.13, 1.16, 0.36, 0.05, 0.0, 0.19, 0.17], "images_eV": [0.0, 0.26, -1.56, -5.38, -6.6, -6.49, -4.11, -4.01], "images_cell_moment_muB": [2.0, 2.0, 0.0, 0.0, 0.0, 0.0, 0.0, 2.0], "its_dips_relaxed": [{"minimum_eV": -6.66, "height_A": -0.0, "nearest_neighbours_A": {"Te": [2.72, 2.72, 2.72, 2.72, 2.72, 2.72]}}]}, {"minimum_eV": -4.01, "height_A": 0.17, "nearest_neighbours_A": {"Mo": [2.65, 2.65], "Te": [2.7, 2.7, 2.71, 2.72, 2.89, 2.98]}}, {"hop": "climbed", "top_eV": -3.68, "images_height_A": [0.17, 0.08, 0.2, 0.03, -0.0], "images_eV": [-4.01, -3.94, -3.68, -6.0, -6.66], "images_cell_moment_muB": [2.0, 2.0, 2.0, 0.0, 0.0]}, {"minimum_eV": -6.66, "height_A": -0.0, "nearest_neighbours_A": {"Te": [2.72, 2.72, 2.72, 2.72, 2.72, 2.72]}}, {"hop": "a copy of another by symmetry", "top_eV": -3.68, "images_height_A": [0.0, -0.03, -0.2, -0.08, -0.17], "images_eV": [-6.66, -6.0, -3.68, -3.94, -4.01], "images_cell_moment_muB": [0.0, 0.0, 2.0, 2.0, 2.0]}, {"minimum_eV": -4.01, "height_A": -0.17, "nearest_neighbours_A": {"Mo": [2.65, 2.65], "Te": [2.7, 2.7, 2.71, 2.72, 2.89, 2.98]}}, {"hop": "a copy of another by symmetry", "top_eV": 0.26, "images_height_A": [-0.17, -0.19, -0.0, -0.05, -0.36, -1.16, -2.13, -2.84], "images_eV": [-4.01, -4.11, -6.49, -6.6, -5.38, -1.56, 0.26, 0.0], "images_cell_moment_muB": [2.0, 0.0, 0.0, 0.0, 0.0, 0.0, 2.0, 2.0], "its_dips_relaxed": [{"minimum_eV": -6.66, "height_A": 0.0, "nearest_neighbours_A": {"Te": [2.72, 2.72, 2.72, 2.72, 2.72, 2.72]}}]}, {"minimum_eV": 0.0, "height_A": -2.84, "nearest_neighbours_A": {"Te": [2.57, 2.57, 2.57]}}], "crosses_this_far_from_the_axis_A": 0.0}, "structures": {"about": "Cartesian positions in Å, from r²SCAN+rVV10, of the guest and of 24 of the sheet's atoms about its way.", "cell": [[15.928, 3.065, 0.0], [-10.619, 12.261, 0.0], [0.0, 0.0, 18.0]], "empty": ["Te 1.80 -1.00 1.67", "Te 1.80 -1.00 -1.67", "Mo -1.86 3.22 0.00", "Te 0.00 1.91 1.51", "Te 0.00 1.90 -1.51", "Te -1.76 5.14 1.86", "Te -1.76 5.14 -1.86", "Mo 3.71 -0.03 0.00", "Mo 1.85 3.23 0.00", "Te 3.54 2.03 1.79", "Te 3.54 2.03 -1.79", "Te -3.57 -4.09 1.83", "Te -3.57 -4.09 -1.83", "Mo -1.83 -3.14 0.00", "Te 0.00 -4.06 1.80", "Te 0.00 -4.06 -1.80", "Mo -3.72 -0.03 0.00", "Te -1.80 -1.00 1.67", "Te -1.80 -1.00 -1.67", "Te -3.55 2.03 1.79", "Te -3.55 2.03 -1.79", "Mo 1.83 -3.14 0.00", "Te 3.58 -4.09 1.83", "Te 3.57 -4.09 -1.83"], "landing_from_above": ["Mo 0.00 0.00 2.98", "Te 2.02 -1.18 1.92", "Te 1.70 -1.00 -1.56", "Mo -1.84 3.20 0.02", "Te -0.01 2.34 1.92", "Te -0.01 1.98 -1.56", "Te -1.80 5.21 1.82", "Te -1.77 5.12 -1.85", "Mo 3.64 0.04 0.02", "Mo 1.85 3.14 0.02", "Te 3.57 2.07 1.81", "Te 3.52 2.04 -1.82", "Te -3.61 -4.16 1.82", "Te -3.55 -4.09 -1.84", "Mo -1.84 -3.17 0.03", "Te 0.01 -4.12 1.79", "Te 0.00 -4.06 -1.78", "Mo -3.65 -0.01 0.03", "Te -2.03 -1.18 1.95", "Te -1.65 -0.97 -1.52", "Te -3.56 2.05 1.80", "Te -3.52 2.02 -1.79", "Mo 1.86 -3.19 0.02", "Te 3.62 -4.17 1.82", "Te 3.56 -4.10 -1.86"], "deepest_minimum": ["Mo 0.00 0.01 0.00", "Te 1.77 -1.02 1.79", "Te 1.77 -1.02 -1.79", "Mo -1.76 3.07 0.00", "Te 0.00 2.05 1.80", "Te 0.00 2.05 -1.80", "Te -1.77 5.11 1.80", "Te -1.77 5.11 -1.80", "Mo 3.54 0.00 0.00", "Mo 1.77 3.07 0.00", "Te 3.54 2.04 1.80", "Te 3.54 2.04 -1.80", "Te -3.54 -4.08 1.79", "Te -3.54 -4.08 -1.79", "Mo -1.76 -3.06 0.00", "Te 0.00 -4.09 1.80", "Te 0.00 -4.09 -1.80", "Mo -3.54 0.00 0.00", "Te -1.77 -1.02 1.80", "Te -1.77 -1.02 -1.80", "Te -3.54 2.04 1.79", "Te -3.54 2.04 -1.79", "Mo 1.77 -3.07 0.00", "Te 3.54 -4.09 1.80", "Te 3.54 -4.09 -1.80"], "top_of_the_path": ["Mo -0.01 0.00 2.33", "Te 2.20 -1.29 2.02", "Te 1.72 -1.00 -1.52", "Mo -1.83 3.24 0.04", "Te -0.01 2.56 2.01", "Te -0.01 2.00 -1.52", "Te -1.82 5.27 1.81", "Te -1.77 5.13 -1.87", "Mo 3.66 0.01 0.05", "Mo 1.84 3.18 0.04", "Te 3.57 2.07 1.82", "Te 3.49 2.02 -1.79", "Te -3.65 -4.21 1.82", "Te -3.54 -4.08 -1.83", "Mo -1.88 -3.18 0.07", "Te 0.02 -4.12 1.80", "Te 0.00 -4.02 -1.75", "Mo -3.68 -0.05 0.07", "Te -2.23 -1.29 2.09", "Te -1.65 -0.96 -1.43", "Te -3.57 2.06 1.80", "Te -3.49 1.99 -1.75", "Mo 1.90 -3.21 0.04", "Te 3.66 -4.22 1.82", "Te 3.56 -4.10 -1.87"]}, "run_times": ["relaxation with r²SCAN+rVV10 in our DFT code (3 atoms): 9 s on 8 vCPUs (AMD EPYC).", "starting structures, relaxed by the learned potential PET-MAD-S 1.6 (62 atoms): 40 s on 4 vCPUs (AMD EPYC).", "r²SCAN+rVV10 relaxations in our DFT code, with searches for lower electronic states, 28 runs (62 to 63 atoms): 270 to 2,960 s each on 16 vCPUs (AMD EPYC, Intel Xeon).", "a search for resting places and paths, by the learned potential PET-MAD-S 1.6 (63 atoms): 177 s on 8 vCPUs (AMD EPYC).", "r²SCAN+rVV10 climbing elastic band in our DFT code, with a search for lower electronic states at its top, 2 runs (63 atoms): 1,784 to 2,747 s each on 16 vCPUs (AMD EPYC).", "single points in our DFT code, with searches for lower electronic states, by r²SCAN+rVV10, rev-vdW-DF2, RPBE, 5 runs (1 to 63 atoms): 29 to 2,498 s each on 16 vCPUs (AMD EPYC).", "HSE06+rVV10 single point in our DFT code, started from r²SCAN+rVV10's, with searches for lower electronic states, 5 runs (1 to 63 atoms): 16 to 86 s each on one H200.", "single points in our DFT code, with searches for lower electronic states, by r²SCAN+rVV10 (62 atoms): 797 s on 16 vCPUs (AMD EPYC).", "r²SCAN+rVV10 relaxation of the solid metal in our DFT code (1 atoms): 9 s on 8 vCPUs (AMD EPYC)."]}